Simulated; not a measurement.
{"formula": "NiTi2Te4", "space_group": "C2/m", "property": "orbital make-up of the electronic states", "method": {"name": "r²SCAN, with Löwdin's projections of the states", "program": "our DFT code", "known_error": "In our tests on 61 crystals, our DFT code and VASP agreed within 0.05 eV on a centre and 1 point on a share nine times in ten, but another choice of orbitals often changes a share by 10 to 60% of itself, and typically moves a centre by 0.1 eV, or by 0.3 for an early metal's d and 0.7 for a metal's p."}, "notes": ["Our DFT code projects the states on free atoms' orbitals, made orthogonal by Löwdin's method, and our own script averages over energy, so counts and shares are approximate.", "A shell's centre is the mean energy of the middle 80% of its filled states, over all its element's atoms, and its marks are the means around their 10% and 90% points. Its count includes its share of the bonds, so a formally empty shell has one too.", "Energies are from the Fermi level, and states are counted down to −12 eV, or −17 for Ti 3d, Te 5s and Te 5p. A shell may have gaps between its marks, so its centre is a mean and needn't be a level. Weight in a distant band can pull a mark far out, and the centre too.", "Densities of states are of both spins, and are converged to about 5%, except beside narrow peaks and in dips. Those at the Fermi level are averaged over about 0.1 eV, so beside a steep edge they take in its tail.", "The rest of the states lies in shells that aren't named, such as most elements' outer s, or in no orbital, as between the atoms. Most metals' empty p shells aren't projected on, so their neighbours' counts and shares take in part of that weight.", "These states are calculated without spin–orbit coupling, which would split Te 5p.", "The remaining notes are on the crystal's structure and ground state.", "r²SCAN can give a metal moments that are too large, or that the real one lacks, and can choose the wrong order."], "values": {"filled_shells": {"Ni 3d": {"electrons_per_atom": 8.9, "centre_eV": -2.06, "lower_mark_eV": -3.8, "upper_mark_eV": -0.8}, "Ti 3d": {"electrons_per_atom": 2.9, "centre_eV": -2.24, "lower_mark_eV": -5.8, "upper_mark_eV": -0.3}, "Te 5s": {"electrons_per_atom": 1.8, "centre_eV": -11.84, "lower_mark_eV": -12.7, "upper_mark_eV": -9.3}, "Te 5p": {"electrons_per_atom": 4.5, "centre_eV": -3.56, "lower_mark_eV": -5.6, "upper_mark_eV": -1.4}}, "states_at_the_fermi_level_per_eV_per_atom": 0.47, "mean_states_per_eV_per_atom_in_ranges_from_the_fermi_level": {"−1.5 to 0 eV": 0.62, "−0.3 to 0 eV": 0.49, "0 to 0.3 eV": 0.63, "0 to 1.5 eV": 1.0}, "shares_at_the_fermi_level_percent": {"Ti 3d": 60, "Te 5p": 20, "Ni 3d": 16, "Te 5s": 2, "the rest": 3}, "states_at_the_fermi_level_per_eV_per_atom_of_its_element": {"Ni 3d": 0.51, "Ti 3d": 0.99, "Te 5s": 0.013, "Te 5p": 0.16}}, "structure": {"cell": {"a": 14.19, "b": 3.869, "c": 6.71, "beta": 117.49}, "sites": [["Ni", "2a", 0, 0, 0], ["Ti", "4i", 0.2511, 0, 0.2672], ["Te", "4i", 0.1138, 0, 0.4503], ["Te", "4i", 0.378, 0, 0.0424]], "relaxed_in": "r²SCAN", "starting_structure": "a calculated one from the Alexandria database"}, "ground_state": {"method": "r²SCAN", "program": "our DFT code", "energy_above_hull_meV_per_atom": 92, "magnetic_order": "ferrimagnetic"}, "notes_on_the_results": {"notes": ["Within 1.5 eV of the Fermi level the density of states, per eV and atom and averaged over about 0.1 eV, is highest (1.33) at +0.70 eV. Within 1.5 eV of the Fermi level it is lowest (0.43) at −0.05 eV."]}, "run_times": {"this_property": ["Our DFT code, r²SCAN single point with density of states (7 atoms, 600 k-points, 3,564-point k-mesh for the density of states, spin-polarised): 1.7 min on 16 vCPUs (AMD EPYC)."]}}